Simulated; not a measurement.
{"step": "cyclo[CH2CH2CH2CH2CH2]* → cyclo[CH2CH2CH2CH2CH]* + H*", "face": "ZrSi₂(021)", "about": "Part of a network of reactions for the thermal atomic layer deposition of ZrSi2 on itself. The slab was cut from the crystal at rev-vdW-DF2's lattice (a = 3.698, b = 14.789, c = 3.674 Å), and is 8.9 Å thick, with its lowest 56% of atoms held and Si outermost. In rev-vdW-DF2 it had the lowest surface energy, by only 2.8%, of 36 endings of 9 low-index faces that aren't polar, each in its smallest cell, at chemical potentials midway between those of the film's equilibria with its two neighbouring solids. In rev-vdW-DF2's tests of this slab with Cl, CO and an adatom, a finer k-mesh than the energies' moved an energy of adsorption by up to 0.02 eV (1.3%), a wider cell (where the site was the same) by 0.03 eV (2.3%), and more held layers by 0.10 eV (7.1%), where the percentages are of those energies' mean size. By rev-vdW-DF2's static energies this ending would take up more Si even at the film's Si-poor limit, so a lone fragment here binds to a face that would probably be partly covered.", "method": "Plane-wave PAW DFT in our DFT code. rev-vdW-DF2 made the structures and vibrations, from starts that learned potentials proposed, and r²SCAN+rVV10, optB88-vdW and RPBE are single points on those structures. optB88-vdW is close kin to rev-vdW-DF2, so their agreement shows little, and RPBE has no dispersion, so it binds large fragments too weakly. A star marks what is adsorbed. Each fragment is alone in its cell on a clean face, where a film that grows is crowded and rough. Energies are electronic, with no zero-point energy unless they say so. The slab is Zr18Si36, with its lowest 30 atoms held, in a cell of 0.92 nm² by 27.5 Å, with a dipole correction. Its k-mesh is 2×2 shifted for structures and 3×3 for energies, which are extrapolated from a Gaussian smearing of 0.2 eV. Each energy had a search for lower electronic states. rev-vdW-DF2's also tested for a magnet, and the other methods have spin only where it found one. Wavenumbers are with the slab held still, so by the reduced mass the stretch of a bond to one of its atoms is too low, by up to about half where that atom is much the lighter. Reactants and products are each at their lowest found, and apart, from runs that aren't among those timed here. Free molecules and solids were relaxed in rev-vdW-DF2 too, in cells and meshes of their own, and each method has one cutoff for them and the slab. Atoms count as bonded within 1.22 times the sum of their covalent radii plus 0.1 Å, and hollows of different stacking aren't told apart.", "search": "The learned potential PET-MAD began 18 scans and 40 guesses with the bonds half made, and refined the lowest, which it also tried at 24 other places. Another learned potential climbed from 32 copies of the lowest tops. DFT tried 4 of the lowest paths, and a lower one may exist. Moves between sites and conformers are taken to be faster than the step. One calculator jumped between all these structures, which is the likely cause of any warning on its trajectory's energy.", "known_errors": ["Against 15 barriers of small molecules on Ru, Rh, Ir and NiAl, derived from measurements (three are those of functionals that match molecular beams, one of them RPBE), the mean absolute error was 0.41 eV (46% of the mean size) in rev-vdW-DF2, 0.50 (55%) in r²SCAN+rVV10, 0.35 (39%) in optB88-vdW and 0.16 (18%) in RPBE. On average rev-vdW-DF2 put the 7 from the gas 0.56 eV (77%) too low, the 5 splittings on the surface 0.29 eV (31%) too low and the 3 recombinations 0.28 eV (22%) too high. In rev-vdW-DF2, 29 differences between them of over 0.2 eV (0.87 on average) were 58% off, and 86% had the right sign. So rev-vdW-DF2 missed our pass mark (0.2 eV and 25%, with differences under 50% off and 85% right in sign). RPBE met it. Trends between faces are barely tested. No measured case had a halogen, a precursor or a large ligand, or was on Mo or a silicide.", "A random 162 steps were searched again on PET-MAD alone, about three times as hard and from another seed. In rev-vdW-DF2 its top was over 0.1 eV lower (about 14% of a typical barrier) in 24, and that much higher in 11. Only 10 of the lower ones were converged saddles that lead to the products, and those were at most 0.5 eV lower.", "As a test of the program alone, VASP made r²SCAN+rVV10 single points on the same structures for 1099 steps of smaller fragments without spin. Its barriers differed from our DFT code's by a mean 0.004 eV (0.6% of their mean size), and by at most 0.03."], "outcome": "The top is a saddle that was converged on DFT's forces, with a negative curvature along its mode. DFT relaxations from its two sides gave the structures before and after it. Those could stop at 0.05 eV/Å, so either may be a shelf and no true minimum.", "top_above_the_reactants_eV": {"rev-vdW-DF2": 1.16, "r²SCAN+rVV10": 1.21, "optB88-vdW": 1.22, "RPBE": 1.45, "range": "0.29 eV, 23% of their mean size (0.06 eV without RPBE)"}, "top_above_the_free_molecule_eV": {"rev-vdW-DF2": 0.75, "r²SCAN+rVV10": 0.79, "optB88-vdW": 0.72, "RPBE": 1.7, "range": "0.98 eV, 99% of their mean size (0.07 eV without RPBE)", "signs": "agree"}, "reaction_energy_eV": {"rev-vdW-DF2": -0.74, "r²SCAN+rVV10": -0.9, "optB88-vdW": -0.66, "RPBE": -0.38, "range": "0.52 eV, 78% of their mean size (0.24 eV without RPBE)", "signs": "agree"}, "rates": {"about": "By transition-state theory, at kT/h over the highest in free energy of the top and the two sides, with no tunnelling, diffusion or count of equivalent paths. Where two fragments meet, a constant is per site, and is to be multiplied by both coverages. The adsorbate's atoms vibrate harmonically on a rigid slab, with imaginary modes and those under 50 cm⁻¹ raised to that, which understates the entropy of what is loosely bound.", "°C": [200, 300, 400], "forward": {"rev-vdW-DF2_zero_point_change_to_the_top_eV": -0.14, "rev-vdW-DF2_prefactor_over_the_top_at_300_°C_per_s": "2.7e+11", "log10_rate_constant_per_s": {"rev-vdW-DF2": [0.6, 2.5, 3.8], "r²SCAN+rVV10": [0.0, 2.0, 3.5], "optB88-vdW": [0.0, 2.0, 3.4], "RPBE": [-2.5, -0.1, 1.6], "range": [3.1, 2.6, 2.2], "range_without_RPBE": [0.6, 0.5, 0.4]}}, "backward": {"rev-vdW-DF2_zero_point_change_to_the_top_eV": -0.03, "rev-vdW-DF2_prefactor_over_the_top_at_300_°C_per_s": "3.0e+12", "log10_rate_constant_per_s": {"rev-vdW-DF2": [-7.5, -4.0, -1.5], "r²SCAN+rVV10": [-9.7, -5.8, -3.1], "optB88-vdW": [-7.2, -3.8, -1.3], "RPBE": [-6.7, -3.4, -1.0], "range": [3.0, 2.4, 2.1], "range_without_RPBE": [2.5, 2.0, 1.8]}}, "from_the_gas": {"about": "Of an ideal gas that is trapped at every collision, and then either leaves or takes this step, on 15 sites a nm².", "collisions_per_site_and_s_at_10_Pa": [9600.0, 8800.0, 8100.0], "log10_chance_per_collision": {"rev-vdW-DF2": [-11.4, -10.1, -9.1], "r²SCAN+rVV10": [-11.8, -10.4, -9.4], "optB88-vdW": [-11.0, -9.7, -8.8], "RPBE": [-21.4, -18.4, -16.2], "range": [10.4, 8.7, 7.4], "range_without_RPBE": [0.8, 0.7, 0.6]}}}, "in_rev-vdW-DF2": {"apart": {"cyclo[CH2CH2CH2CH2CH2]*": "no bond to the slab", "cyclo[CH2CH2CH2CH2CH]*": "C to 1 Si and 1 Zr; H to 1 Zr", "H*": "H to 1 Si and 1 Zr"}, "along_the_path": {"before": {"eV_against_the_top_on_the_structures_mesh": -1.12, "parting_C13–H14_Å": 1.11, "bonded": "no bond to the slab"}, "top": {"eV_against_the_top_on_the_structures_mesh": 0.0, "parting_C13–H14_Å": 1.8, "bonded": "C to 1 Zr; H to 1 Si and 1 Zr"}, "after": {"eV_against_the_top_on_the_structures_mesh": -0.04, "parting_C13–H14_Å": 2.19, "bonded": "C to 1 Zr; H to 1 Si and 1 Zr"}}, "at_the_top": {"bonds_to_the_slab_Å": {"C13–Zr(s)": [2.52], "H14–Si(s)": [1.62], "H14–Zr(s)": [2.03]}, "own_bonds_Å": {"C1–C4": 1.54, "C4–C7": 1.53, "C7–C10": 1.54, "C1–C13": 1.55, "C10–C13": 1.54}, "bader_charge_e": -0.85, "bader_charges_e": {"C1": 0.02, "C4": 0.04, "C7": 0.04, "C10": 0.03, "C13": -0.31}, "work_function_eV": {"clean": 4.95, "with_it": 4.67}, "d_band_centre_of_the_bonded_atoms_when_clean_eV": 1.31, "largest_move_of_a_slab_atom_Å": 0.28, "wavenumbers_cm-1": "142i 39 55 83 132 143 203 278 540 610 734 774 799 839 853 889 904 941 993 1005 1025 1035 1122 1142 1187 1202 1237 1265 1281 1283 1295 1378 1422 1428 1435 1448 2856 2885 2911 2922 2926 2939 2963 2977 2985", "structure_Å": "C1 0.00 0.00 2.40; H2 0.03 -0.85 1.69; H3 -0.98 -0.06 2.89; C4 1.15 -0.09 3.42; H5 0.90 -0.71 4.29; H6 2.04 -0.53 2.95; C7 1.44 1.38 3.78; H8 2.42 1.52 4.27; H9 0.66 1.76 4.46; C10 1.34 2.08 2.42; H11 2.29 1.94 1.87; H12 1.18 3.17 2.50; C13 0.16 1.39 1.72; H14 1.25 0.62 0.51; H15 -0.76 1.98 1.86; Zr(s) -0.06 1.47 -0.79; Si(s) 2.23 -0.08 -0.58"}}, "notes": ["In RPBE the reactant lies above the free molecule at this structure, so that method's rates here mean little.", "No barrier was sought between the gas and its adsorbed state."], "run_times": ["a search for a fragment's poses with the learned potential PET-MAD (69 atoms): 786 s on 16 vCPUs (Intel Xeon).", "a search for a step's saddles with the learned potential PET-MAD (69 atoms): 550 s on 16 vCPUs (AMD EPYC).", "rev-vdW-DF2 search for a saddle and its ends in our DFT code, with the learned potential PET-MAD choosing the steps, 2 runs (69 atoms): 329 to 645 s each on 16 vCPUs (Intel Xeon).", "rev-vdW-DF2 relaxation of a slab in our DFT code (54 atoms): 18 s on 16 vCPUs (AMD EPYC).", "rev-vdW-DF2 single point on a slab in our DFT code, with a search for lower electronic states, 3 runs (54 to 69 atoms): 10 to 330 s each on 16 vCPUs (AMD EPYC, Intel Xeon).", "r²SCAN+rVV10 single point on a slab in our DFT code, with a search for lower electronic states, 2 runs (54 to 69 atoms): 62 to 227 s each on 16 vCPUs (AMD EPYC, Intel Xeon).", "optB88-vdW single point on a slab in our DFT code, with a search for lower electronic states, 2 runs (54 to 69 atoms): 21 to 75 s each on 16 vCPUs (AMD EPYC, Intel Xeon).", "RPBE single point on a slab in our DFT code, with a search for lower electronic states, 2 runs (54 to 69 atoms): 42 to 68 s each on 16 vCPUs (Intel Xeon).", "searches for saddles and their ends with a learned potential, and not DFT (69 atoms): 24 s on one shared H100.", "rev-vdW-DF2 force constants of an adsorbate by finite differences in our DFT code, 3 runs (69 atoms): 242 to 340 s each on 16 vCPUs (AMD EPYC, Intel Xeon)."]}